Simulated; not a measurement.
{"formula": "Ti8WGa2", "space_group": "C2/m", "property": "Bader charges", "method": {"name": "r²SCAN, with Bader's analysis of the density", "program": "our DFT code", "known_error": "In our tests on over 100 crystals, our DFT code's and VASP's mean charges of an element differed by 0.01 e in the median, and by about 0.3 e at most, in perchlorates, where our DFT code's match a calculation with all the electrons."}, "notes": ["Sites are numbered by element in the order of the structure's list, and are given only where an element's atoms differ by 0.05 e or more.", "A Bader charge is not an oxidation state: in a salt it's usually smaller, and in an alloy it also counts how the atoms share the space.", "Our own script averages the atoms' charges, and gives any maximum of the density on a bond between two like atoms of a non-metal or metalloid to those atoms.", "Electrons between the atoms, as in an electride, count as an atom's unless the density has a maximum there.", "The values leave out spin–orbit coupling.", "The remaining notes are on the crystal's structure and ground state.", "r²SCAN can give a metal moments that are too large, or that the real one lacks, and can choose the wrong order."], "structure": {"cell": {"a": 13.207, "b": 4.53, "c": 7.162, "beta": 122.13}, "sites": [["Ti", "4i", 0.0908, 0, 0.4454], ["Ti", "4i", 0.1768, 0, 0.9081], ["Ti", "4i", 0.3686, 0, 0.8222], ["Ti", "4i", 0.4493, 0, 0.2709], ["W", "2a", 0, 0, 0], ["Ga", "4i", 0.2727, 0, 0.3512]], "relaxed_in": "r²SCAN", "starting_structure": "a calculated one from the Alexandria database"}, "values": {"mean_charges_e": {"Ti": 0.65, "W": -2.27, "Ga": -1.45}, "charges_of_unlike_sites_e": {"Ti1": 0.7, "Ti2": 0.55, "Ti3": 0.92, "Ti4": 0.42}, "mean_basin_volumes_Å3": {"Ti": 13.7, "W": 27.4, "Ga": 22.4}}, "ground_state": {"method": "r²SCAN", "program": "our DFT code", "energy_above_hull_meV_per_atom": 54, "magnetic_order": "antiferromagnetic"}, "run_times": {"this_property": ["Our DFT code, r²SCAN single point with Bader charges (22 atoms, 288 k-points, spin-polarised): 1.9 min on 16 vCPUs (AMD EPYC)."]}}